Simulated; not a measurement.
{"formula": "NaBe2In3F8", "space_group": "P-3m1", "property": "refractive index and optical absorption", "method": {"name": "r²SCAN by independent particles, moved to HSE06's gap, without excitons, local fields, phonons or spin–orbit coupling", "program": "dft", "known_error": "In our tests on 54 crystals with direct gaps over 1.2 eV, it missed the refractive index measured below the gap by 3% on average, while Abbe numbers were about a quarter too high, and absorption near the edge was often only half the measured."}, "notes": ["The onsets share the error of HSE06's gap. In our tests on 31 oxides and halides of Zn, Cd, Ga, In, Ge, Sn or Sb, HSE06's gap was nearly always narrower than the measured one, by 0.55 eV on average.", "The remaining notes are on the crystal's structure and ground state.", "The gap of a halide in r²SCAN is typically 25 to 35% too narrow, by our tests."], "structure": {"cell": {"a": 5.71, "c": 7.417}, "sites": [["Na", "1a", 0, 0, 0], ["Be", "2d", "1/3", "2/3", 0.2725], ["In", "1b", 0, 0, 0.5], ["In", "2d", "1/3", "2/3", 0.8039], ["F", "2d", "1/3", "2/3", 0.4813], ["F", "6i", 0.184, 0.816, 0.2026]], "relaxed_in": "r²SCAN", "starting_structure": "a calculated one, made by putting other elements into a structure from the Materials Project or the Crystallography Open Database and relaxing it with the learned potential PET-OMat"}, "values": {"refractive_index_at_long_wavelengths": 1.81, "electronic_permittivity": 3.28, "refractive_index_at_589_nm": 1.88, "refractive_index_at_589_nm_by_polarisation": {"across c": 1.89, "along c": 1.86}, "birefringence_at_long_wavelengths": 0.02, "birefringence_at_589_nm": 0.026, "abbe_number": 16, "onset_of_direct_absorption_at_1_per_μm_eV": 4.06, "onset_above_band_gap_eV": 0.18, "onset_of_direct_absorption_at_10_per_μm_eV": 4.2, "direct_absorption_at_589_nm_per_μm": 0, "efficiency_of_an_ideal_solar_cell_0.5_μm_thick_by_direct_absorption_percent": 0.0}, "ground_state": {"method": "r²SCAN", "program": "dft", "energy_above_hull_meV_per_atom": 63, "magnetic_order": "none"}, "notes_on_the_results": {"notes": ["Every transition is moved up by 0.62 eV, which makes the least direct gap 3.93 eV, as in HSE06. The band gap in HSE06 is 3.88 eV, and without phonons nothing is absorbed between the two.", "The transition across r²SCAN's least direct gap, at L, is forbidden or nearly so: its Kane energy 2|p|²/m is under 0.01 eV. The first transition at that point whose mean Kane energy is 1 eV or more lies 0.16 eV higher.", "The polarisations' onsets lie close together: their spread, from where one reaches 1 per μm to where all do, is 0.03 eV.", "Up to 11 eV, the mean ε₂, smoothed by 0.1 eV, has peaks of 5.3 at 5.7 eV and 2.6 at 8.0 eV."]}, "run_times": {"this_property": ["HSE06 single point with band energies (14 atoms, 36 k-points, bands at 3 k-points): 18 s on 16 vCPUs (Intel Xeon).", "r²SCAN single point with independent-particle optics (14 atoms, 100 k-points, 99 bands, k·p interpolation between the k-points): 49 s on 4 vCPUs (Intel Xeon).", "r²SCAN single point with independent-particle optics (14 atoms, 100 k-points, 1 k-point for the optics, 23 empty bands): 7 s on 4 vCPUs (AMD EPYC).", "Together these used 8.5 vCPU-minutes."]}}